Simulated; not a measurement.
{"formula": "Ca4LuO(BO3)3", "space_group": "Cm", "property": "Raman spectrum", "method": {"name": "harmonic modes at Γ, from force constants, Born charges and Raman tensors by perturbation theory in r²SCAN, with Placzek's formula for a powder's areas at 532 nm and 300 K, off resonance", "program": "The DFT code, with our own scripts for the modes, their symmetries and their areas", "known_error": "In our tests on 40 insulators, half of 110 measured Raman lines were met within 1.4%, and nine in ten within 7%; the line of largest area was the one that is measured strongest in 8 of 10 crystals (whose spectra we took from memory), and no efficiency was set against a measured one."}, "notes": ["Strongest means of largest area. Widths aren't calculated, and a narrow line may stand taller.", "Only a few kinds of bond are examined in naming a mode's motion, so it may also stretch others.", "Stability away from Γ wasn't calculated.", "The remaining notes are on the crystal's structure and ground state.", "The gap in r²SCAN is typically 20 to 30% too narrow, by our tests."], "values": {"lines_allowed_by_symmetry": 51, "strongest_line_cm-1": 942, "strongest_line_percent_of_area": 16, "strongest_line_efficiency_1e-9_per_cm_per_sr": 11, "total_efficiency_1e-9_per_cm_per_sr": 74, "lines": [{"frequency_cm-1": 72, "symmetry": "A″", "area_percent_of_strongest": 4, "kinetic_energy_and_motion": "O 43%, Ca 36%, Lu 21%"}, {"frequency_cm-1": 89, "symmetry": "A′", "area_percent_of_strongest": 7, "kinetic_energy_and_motion": "Lu 52%, O 27%, Ca 18%"}, {"frequency_cm-1": 104, "symmetry": "A″", "area_percent_of_strongest": 9, "kinetic_energy_and_motion": "Ca 58%, O 38%"}, {"frequency_cm-1": 111, "symmetry": "A′", "area_percent_of_strongest": 18, "kinetic_energy_and_motion": "Ca 59%, O 31%"}, {"frequency_cm-1": 130, "symmetry": "A′", "area_percent_of_strongest": 27, "kinetic_energy_and_motion": "O 40%, Ca 28%, Lu 23%"}, {"frequency_cm-1": 137, "symmetry": "A″", "area_percent_of_strongest": 7, "kinetic_energy_and_motion": "Ca 63%, O 29%"}, {"frequency_cm-1": 149, "symmetry": "A″", "area_percent_of_strongest": 17, "kinetic_energy_and_motion": "Ca 50%, O 46%"}, {"frequency_cm-1": 149, "symmetry": "A′", "area_percent_of_strongest": 23, "kinetic_energy_and_motion": "Ca 49%, Lu 29%, O 19%"}, {"frequency_cm-1": 161, "symmetry": "A″", "area_percent_of_strongest": 2, "kinetic_energy_and_motion": "O 67%, Lu 22%"}, {"frequency_cm-1": 176, "symmetry": "A′", "area_percent_of_strongest": 11, "kinetic_energy_and_motion": "O 59%, Ca 37%"}, {"frequency_cm-1": 198, "symmetry": "A″", "area_percent_of_strongest": 4, "kinetic_energy_and_motion": "Ca 67%, O 28%"}, {"frequency_cm-1": 214, "symmetry": "A″", "area_percent_of_strongest": 5, "kinetic_energy_and_motion": "O 55%, Ca 36%"}, {"frequency_cm-1": 243, "symmetry": "A′", "area_percent_of_strongest": 11, "kinetic_energy_and_motion": "O 63%, Ca 29%"}, {"frequency_cm-1": 244, "symmetry": "A″", "area_percent_of_strongest": 9, "kinetic_energy_and_motion": "O 62%, Ca 30%"}, {"frequency_cm-1": 246, "symmetry": "A″", "area_percent_of_strongest": 10, "kinetic_energy_and_motion": "O 65%, Ca 23%; shifts BO₃ groups"}, {"frequency_cm-1": 247, "symmetry": "A′", "area_percent_of_strongest": 13, "kinetic_energy_and_motion": "O 58%, Ca 32%"}, {"frequency_cm-1": 255, "symmetry": "A′", "area_percent_of_strongest": 20, "kinetic_energy_and_motion": "O 62%, Ca 28%"}, {"frequency_cm-1": 270, "symmetry": "A′", "area_percent_of_strongest": 19, "kinetic_energy_and_motion": "O 61%, Ca 32%"}, {"frequency_cm-1": 274, "symmetry": "A″", "area_percent_of_strongest": 6, "kinetic_energy_and_motion": "O 78%, Ca 19%; turns BO₃ groups"}, {"frequency_cm-1": 281, "symmetry": "A′", "area_percent_of_strongest": 7, "kinetic_energy_and_motion": "Ca 54%, O 39%"}, {"frequency_cm-1": 296, "symmetry": "A′", "area_percent_of_strongest": 12, "kinetic_energy_and_motion": "O 43%, Ca 43%"}, {"frequency_cm-1": 296, "symmetry": "A″", "area_percent_of_strongest": 26, "kinetic_energy_and_motion": "O 61%, Ca 35%"}, {"frequency_cm-1": 303, "symmetry": "A″", "area_percent_of_strongest": 4, "kinetic_energy_and_motion": "Ca 49%, O 41%"}, {"frequency_cm-1": 306, "symmetry": "A′", "area_percent_of_strongest": 11, "kinetic_energy_and_motion": "O 57%, Ca 36%"}, {"frequency_cm-1": 310, "symmetry": "A″", "area_percent_of_strongest": 15, "kinetic_energy_and_motion": "O 69%, Ca 26%"}, {"frequency_cm-1": 315, "symmetry": "A″", "area_percent_of_strongest": 9, "kinetic_energy_and_motion": "O 67%, Ca 28%"}, {"frequency_cm-1": 317, "symmetry": "A′", "area_percent_of_strongest": 19, "kinetic_energy_and_motion": "O 65%, Ca 32%"}, {"frequency_cm-1": 327, "symmetry": "A′", "area_percent_of_strongest": 9, "kinetic_energy_and_motion": "O 66%, Ca 28%"}, {"frequency_cm-1": 331, "symmetry": "A″", "area_percent_of_strongest": 7, "kinetic_energy_and_motion": "O 65%, Ca 32%"}, {"frequency_cm-1": 344, "symmetry": "A′", "area_percent_of_strongest": 13, "kinetic_energy_and_motion": "O 66%, Ca 27%"}, {"frequency_cm-1": 373, "symmetry": "A′", "area_percent_of_strongest": 50, "kinetic_energy_and_motion": "O 97%; stretches Lu–O"}, {"frequency_cm-1": 376, "symmetry": "A″", "area_percent_of_strongest": 5, "kinetic_energy_and_motion": "O 84%"}, {"frequency_cm-1": 462, "symmetry": "A′", "area_percent_of_strongest": 9, "kinetic_energy_and_motion": "O 95%; stretches Lu–O"}, {"frequency_cm-1": 589, "symmetry": "A″", "area_percent_of_strongest": 5, "kinetic_energy_and_motion": "O 90%; bends BO₃ groups"}, {"frequency_cm-1": 599, "symmetry": "A″", "area_percent_of_strongest": 9, "kinetic_energy_and_motion": "O 90%; bends BO₃ groups"}, {"frequency_cm-1": 603, "symmetry": "A′", "area_percent_of_strongest": 1, "kinetic_energy_and_motion": "O 90%; bends BO₃ groups"}, {"frequency_cm-1": 613, "symmetry": "A′", "area_percent_of_strongest": 14, "kinetic_energy_and_motion": "O 90%; bends BO₃ groups"}, {"frequency_cm-1": 628, "symmetry": "A″", "area_percent_of_strongest": 1, "kinetic_energy_and_motion": "O 93%; bends BO₃ groups"}, {"frequency_cm-1": 632, "symmetry": "A′", "area_percent_of_strongest": 5, "kinetic_energy_and_motion": "O 90%; bends BO₃ groups"}, {"frequency_cm-1": 737, "symmetry": "A′", "area_percent_of_strongest": "<1", "kinetic_energy_and_motion": "B 79%, O 21%; bends BO₃ groups"}, {"frequency_cm-1": 742, "symmetry": "A″", "area_percent_of_strongest": "<1", "kinetic_energy_and_motion": "B 80%, O 20%; bends BO₃ groups"}, {"frequency_cm-1": 744, "symmetry": "A′", "area_percent_of_strongest": 3, "kinetic_energy_and_motion": "B 78%, O 22%; bends BO₃ groups"}, {"frequency_cm-1": 939, "symmetry": "A″", "area_percent_of_strongest": 2, "kinetic_energy_and_motion": "O 99%; stretches B–O symmetrically"}, {"frequency_cm-1": 942, "symmetry": "A′", "area_percent_of_strongest": 100, "kinetic_energy_and_motion": "O 99%; stretches B–O symmetrically"}, {"frequency_cm-1": 954, "symmetry": "A′", "area_percent_of_strongest": 61, "kinetic_energy_and_motion": "O 100%; stretches B–O symmetrically"}, {"frequency_cm-1": 1233, "symmetry": "A′", "area_percent_of_strongest": 9, "kinetic_energy_and_motion": "B 75%, O 25%; stretches B–O antisymmetrically"}, {"frequency_cm-1": 1261, "symmetry": "A″", "area_percent_of_strongest": 1, "kinetic_energy_and_motion": "B 75%, O 25%; stretches B–O antisymmetrically"}, {"frequency_cm-1": 1279, "symmetry": "A′", "area_percent_of_strongest": 1, "kinetic_energy_and_motion": "B 73%, O 27%; stretches B–O antisymmetrically"}, {"frequency_cm-1": 1297, "symmetry": "A″", "area_percent_of_strongest": "<1", "kinetic_energy_and_motion": "B 75%, O 25%; stretches B–O antisymmetrically"}, {"frequency_cm-1": 1321, "symmetry": "A′", "area_percent_of_strongest": 7, "kinetic_energy_and_motion": "B 72%, O 28%; stretches B–O antisymmetrically"}, {"frequency_cm-1": 1363, "symmetry": "A″", "area_percent_of_strongest": 1, "kinetic_energy_and_motion": "B 70%, O 30%; stretches B–O antisymmetrically"}], "optical_modes_by_where_symmetry_allows_them": {"Raman and infrared": "27A′ + 24A″"}, "mean_electronic_permittivity": 3.04}, "structure": {"cell": {"a": 8.043, "b": 15.949, "c": 3.487, "beta": 101.05}, "sites": [["Ca", "4b", 0, 0.1116, 0], ["Ca", "4b", 0.1177, 0.3172, 0.3208], ["Lu", "2a", 0.3632, 0, 0.6772], ["B", "2a", 0.7293, 0, 0.3715], ["B", "4b", 0.306, 0.1935, 0.752], ["O", "2a", 0.1943, 0, 0.1], ["O", "2a", 0.5545, 0, 0.2754], ["O", "4b", 0.146, 0.1745, 0.5559], ["O", "4b", 0.3158, 0.4253, 0.4194], ["O", "4b", 0.3318, 0.2677, 0.9531], ["O", "4b", 0.4395, 0.1386, 0.7441]], "relaxed_in": "r²SCAN", "starting_structure": "a calculated one from the Open Quantum Materials Database"}, "ground_state": {"method": "r²SCAN", "program": "dft", "energy_above_hull_meV_per_atom": 7, "magnetic_order": "none"}, "notes_on_the_results": {"notes": ["In the vibration at 942 cm⁻¹, with the largest move of an atom taken as 0.1 Å, the first-order changes of length include 0.00 to +0.12 Å for B–O (1.37 to 1.39 Å long), −0.04 to 0.00 Å for Lu–O (2.19 to 2.34 Å long, and changing most at 2.29) and −0.09 to +0.02 Å for Ca–O (2.30 to 2.64 Å long, and changing most at 2.30).", "For the three strongest lines, the sites with at least 15% of the kinetic energy are: O5 (33%), O6 (33%) and O3 (33%) in the A′ line at 942 cm⁻¹; O4 (64%) and O2 (36%) in the A′ line at 954 cm⁻¹; O1 (85%) in the A′ line at 373 cm⁻¹. An element's sites are numbered in the structure's order.", "Polar modes are given at their transverse frequencies, with only the Raman area that is scattered within about 15 cm⁻¹ of those. Their longitudinal and oblique waves scatter at other frequencies, up to 1370 cm⁻¹, and are left out of the lines, the total and the shares."]}, "run_times": {"this_property": ["r²SCAN DFPT Γ-point phonons, permittivity and Born charges with their ground state (18 atoms, 48 k-points, further k-points of its own for the field's response): 45 s on 16 vCPUs (AMD EPYC).", "r²SCAN DFPT Raman tensors and χ⁽²⁾ with their ground state (18 atoms, 20 k-points, 54-point k-mesh for the density and further k-points of its own for the field's response): 2.9 min on 16 vCPUs (Intel Xeon).", "Together these used 58 vCPU-minutes."]}}